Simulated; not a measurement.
{"formula": "KUH2Br8", "space_group": "P-1", "property": "Bader charges", "method": {"name": "r²SCAN+rVV10, with Bader's analysis of the density", "program": "our DFT code", "known_error": "In our tests on over 100 crystals, our DFT code's and VASP's mean charges of an element differed by 0.01 e in the median, and by about 0.3 e at most, in perchlorates, where our DFT code's match a calculation with all the electrons."}, "notes": ["Sites are numbered by element in the order of the structure's list, and are given only where an element's atoms differ by 0.05 e or more.", "A Bader charge is not an oxidation state: in a salt it's usually smaller, and in an alloy it also counts how the atoms share the space.", "Our own script averages the atoms' charges, and gives any maximum of the density on a bond between two like atoms of a non-metal or metalloid to those atoms.", "The values leave out spin–orbit coupling.", "The remaining notes are on the crystal's structure and ground state.", "A partly filled 5f shell has several states in r²SCAN, and a calculation can end in one that is up to 0.1 eV per atom above the lowest, with another gap and another ranking of the magnetic orders.", "The ground state's moments on uranium are the spins alone, without the orbital moments that spin–orbit coupling brings. The real moments on uranium, and their order, may be quite different, or they may vanish.", "r²SCAN puts the filled 5f levels of uranium too high and the empty ones too low, so the real gap may be much wider than r²SCAN's, as it was by 1.5 to 2 eV in our tests of three dioxides.", "With spin–orbit coupling a gap in r²SCAN+rVV10 is usually too narrow, so it needn't be nearer the real one than the gap without.", "r²SCAN+rVV10 can choose the wrong magnetic order, or give one to a crystal that really has none."], "values": {"mean_charges_e": {"K": 0.87, "U": 2.27, "H": 0.2, "Br": -0.44}, "charges_of_unlike_sites_e": {"Br1": -0.53, "Br2": -0.52, "Br3": -0.48, "Br4": -0.24}, "mean_basin_volumes_Å3": {"K": 23.1, "U": 18.6, "H": 5.3, "Br": 40.1}}, "structure": {"cell": {"a": 6.703, "b": 7.063, "c": 9.163, "alpha": 113.27, "beta": 93.62, "gamma": 103.69}, "sites": [["K", "1a", 0, 0, 0], ["U", "1b", 0, 0, 0.5], ["H", "2i", 0.4594, 0.5383, 0.8026], ["Br", "2i", 0.0617, 0.7192, 0.2176], ["Br", "2i", 0.1395, 0.7872, 0.6515], ["Br", "2i", 0.3891, 0.2538, 0.5491], ["Br", "2i", 0.5065, 0.7328, 0.951]], "relaxed_in": "r²SCAN+rVV10", "starting_structure": "a calculated one from the Alexandria database"}, "ground_state": {"method": "r²SCAN+rVV10", "program": "our DFT code", "energy_above_hull_meV_per_atom": 3, "magnetic_order": "antiferromagnetic"}, "notes_on_the_results": {"notes": ["The basins leave out 2% of the cell, where the density is under 0.001 electrons per bohr³."]}, "run_times": {"this_property": ["Our DFT code, r²SCAN+rVV10 single point with Bader charges (24 atoms, 60 k-points, spin-polarised): 5.3 min on 16 vCPUs (Intel Xeon)."]}}